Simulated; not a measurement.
{"film": "amorphous In–Ga oxide (In:Ga = 1:1)", "defect": "one H in an oxygen vacancy", "method": "Plane-wave PAW DFT in VASP 6.6.1, with the potentials In_d, Ga_d_GW, Zn, O and H, at 450 eV, in a periodic amorphous cell of about 72 metal atoms, made self-consistent at the one k-point (¼, ¼, ¼). Each run begins with a rough one in PBEsol, which in a charged cell gives a BRMIX warning, as it starts from neutral atoms. Every run is a single point at a structure that r²SCAN relaxed in our DFT code, in a cell that a learned potential had quenched. A defect's structure is a minimum from a search about one site. It needn't be the lowest there, nor its charge the stable one. The cell has one defect for about 100 O, and a uniform background cancels any charge. Its O are matched to the perfect film's by the least movement, which also names any vacant site, and a distance from the defect is from the nearest of that site and its H. r²SCAN and LAK are meta-GGAs, and HSE06 is a screened hybrid. A shift is a core electron's binding energy, as XPS sees it, less its element's mean in the perfect cell. An initial-state shift has no hole, and is that of the depth of r²SCAN's 1s level, for the metals too. A shift with the hole comes from the cost in total energy of taking an electron from one atom's O 1s, In 3d, Ga 2p or Zn 2p shell and out of the cell, while the valence electrons relax, without spin, and the atoms and the other core electrons are held. That cost less the 1s level's depth is set against its mean over eight O, or two atoms of that metal, drawn at random from the perfect cell, and the difference is added to the initial-state shift. A defect's cell is aligned with the perfect one on the levels of the half of the atoms that lie furthest from the defect. The atoms described are any hydroxyl's O, the nearest metal to any H on metal and, where electrons are trapped, the nearby metal or pair of metals whose spheres gain most s electrons in r²SCAN. Beside an H, those must also match the metals that hold the electrons in our DFT code. If that leaves no O or no metal, the most changed one is added, which is that within 4 Å whose 1s level the defect moves most, up or down. In, Ga and Zn count as bonded to O within 2.65, 2.35 and 2.5 Å, and to H within 2.45, 2.2 and 2.25, and H to O within 1.3.", "film's_making": "The film is modelled by 8 cubic, periodic and stoichiometric cells of 180 atoms, with no surface and no hydrogen of their own. A learned potential cooled each from a melt, at 10 K/ps from 1,900 to 700 K, at no pressure. r²SCAN relaxed the cells to zero pressure, though a cube keeps a shear stress of about 1 GPa, and aged them: it put a vacancy (neutral, and +2) or a proton at each O, or a hydride beside each metal atom, relaxed, undid that and relaxed again, and kept any form that was over 0.04 eV lower with no O–O or metal–metal bond. A wider search can still find lower ones. A sputtered or ALD film isn't made so, and its structure may differ.", "known_errors": "An initial-state shift can have the wrong sign beside a defect: in our first 450 or so defects, r²SCAN's hole added 0.4 to 1.0 eV at a hydroxyl, and took 0.3 to 1.0 eV from a metal with trapped electrons, 0.2 ± 0.1 from a hydride's metal and 0.1 ± 0.2 from an O beside a vacancy. Beside a charged defect that was alone, with no free carriers, the shifts would be roughly 0.2 eV higher for each positive charge and lower for each negative one, which can be 100% of them, and that isn't added. The few drawn atoms leave the zero of the shifts with a hole unsure by about 0.04 eV, or 8% of a shift of 0.5 eV. In five defects' cells, a cutoff of 600 eV or four k-points moved r²SCAN's shifts by at most 0.01 eV, or 2% of their mean size. Between gases, such shifts were within about 5% of those of PySCF with all electrons, though each metal had only two or three gases. No larger cell was tried, and no second code has repeated a film.", "lab_check": "Against hydroxyls' measured O 1s shifts in eight crystalline hydroxides and oxyhydroxides, r²SCAN's were 14% (0.16 eV) off on average, mostly too small, which passes our bar of 25%. LAK's and HSE06's were 12% off. In amorphous InGaZnO₄, ZnGa₂O₄ and ZnAl₂O₄, seven separations of O 1s from a metal's line, less the same in that metal's own oxide, were 92% (0.23 eV) off in r²SCAN, which misses that bar, though the sources themselves scatter by 0.1 to 0.3 eV. The shifts of metal–metal bonds in GaSe and InSe had the right sign and were 33% too small, but are too few for a test. No shift at a vacancy or a hydride was checked.", "series": "XPS shifts: single H atoms in oxygen vacancies in amorphous In–Ga oxide (In:Ga = 1:1)", "cell": {"name": "cell 8, site 169", "atoms_with_no_defect": "In36 Ga36 O108", "side_Å": 13.16, "film's_density_g/cm³": 6.02}, "charge": "+1", "hydrogen_is": "H on metal", "metals_about_the_vacant_site_in_the_perfect_film": "In2Ga2", "atoms_within_4_Å_of_the_defect_or_described_below,_by_their_numbers_in_this_cell,_xyz_in_Å": "the vacant site: 0.48 0.19 0.21; H 179: 0.00 0.00 0.00; Ga 54: -0.14 -0.70 1.39; O 111: 2.27 0.78 -0.56; In 17: 0.71 -0.12 -1.92; In 6: 1.03 2.39 0.18; O 78: 1.49 -0.43 2.25; O 155: -2.06 1.00 -0.61; Ga 66: 2.91 0.16 1.21; O 126: 1.05 -2.08 -1.25; O 149: -1.34 0.36 2.28; O 125: 0.17 1.98 -1.91; O 82: -0.90 -2.36 1.44; O 150: 0.28 2.63 2.23; O 174: -0.95 -1.30 -2.78; O 166: 2.75 1.99 1.64; Ga 39: -1.59 2.54 -1.55; In 33: -3.10 0.78 1.12; In 3: -2.73 -0.42 -2.05; O 101: 3.81 -1.20 0.26; O 87: -0.78 3.62 -0.08; O 175: -3.59 -1.15 0.15; Ga 37: -0.73 1.62 3.49; Ga 65: -0.20 -3.10 -2.34", "atoms": [{"line": "O 1s of atom 111", "is": "the most changed O within 4 Å", "neighbours_(and_how_many_O_each_metal_has)": "Ga at 1.98 Å (5 O), In at 2.15 Å (6 O), In at 2.17 Å (6 O), In at 2.25 Å (5 O)", "from_the_defect_Å": 2.03, "in_the_perfect_film": "In at 2.01 Å (6 O), Ga at 2.02 Å (5 O), In at 2.26 Å (7 O), In at 2.29 Å (6 O)", "moved_from_there_Å": 0.45, "initial-state_shift_in_r²SCAN_eV": 0.24, "of_which_the_change_from_the_perfect_film_eV": 0.78, "shift_with_the_hole_eV": {"r²SCAN": 0.01, "LAK": 0.0, "HSE06": 0.02}}, {"line": "Ga 2p of atom 54", "is": "the nearest metal to an H on metal", "neighbours": "O at 1.83, 1.83 and 1.86 Å; H at 1.56 Å; nearest metal Ga at 3.13 Å", "from_the_defect_Å": 1.56, "in_the_perfect_film": "O at 1.81, 1.81, 1.82 and 1.86 Å; nearest metal Ga at 2.82 Å", "moved_from_there_Å": 0.24, "initial-state_shift_in_r²SCAN_eV": 0.21, "of_which_the_change_from_the_perfect_film_eV": 0.31, "shift_with_the_hole_eV": {"r²SCAN": 0.04, "LAK": 0.03, "HSE06": 0.04}}], "other_atoms_within_4_Å": {"columns": "the atom (and its neighbours), its distance from the defect in Å, its initial-state shift in r²SCAN, and the change in that from the perfect film, in eV", "rows": ["In 17 (5 O and 1 H, was 6 O) 2.05 -0.14 0.39", "In 6 (6 O, was 7 O) 2.26 0.09 0.30", "O 78 (InGa2) 2.36 0.60 0.52", "O 155 (In2Ga) 2.37 -0.54 -0.09", "Ga 66 (5 O) 2.63 0.49 0.34", "O 126 (In2Ga) 2.65 -0.18 0.12", "O 149 (InGa2) 2.66 0.02 -0.09", "O 125 (In3Ga) 2.76 -0.27 0.19", "O 82 (InGa2) 2.91 0.41 -0.14", "O 150 (In3Ga) 3.17 -0.17 0.09", "O 174 (In3Ga) 3.21 0.36 0.04", "O 166 (In3Ga) 3.23 0.03 0.16", "Ga 39 (5 O) 3.37 -0.43 -0.02", "In 33 (5 O) 3.39 -0.33 0.01", "In 3 (6 O) 3.44 0.27 -0.04", "O 101 (In3Ga) 3.61 0.29 -0.13", "O 87 (In2Ga2) 3.66 -0.12 -0.03", "O 175 (In3Ga) 3.77 0.03 -0.01", "Ga 37 (5 O) 3.78 0.13 -0.01", "Ga 65 (5 O) 3.89 0.30 0.04"]}, "initial-state_shifts_in_r²SCAN_of_the_cell's_107_O": {"mean_change_from_the_perfect_film_of_the_13_within_4_Å_eV": 0.11, "greatest_eV": {"here": 0.93, "at_the_same_sites_in_the_perfect_film": 0.91}, "number_over_+0.8_eV": {"here": 4, "at_the_same_sites_in_the_perfect_film": 3}}, "rough_addition_to_the_shifts_beside_the_defect_if_it_were_alone,_with_no_background_or_free_carriers,_as_a_point_charge_in_the_film's_calculated_static_permittivity_eV": 0.2, "mean_seconds_for_one_hole_on_16_vCPUs,_with_the_last_two_starting_from_r²SCAN's_orbitals": {"the start in PBEsol": 238, "r²SCAN": 362, "LAK": 468, "HSE06": 2287}, "run_times": ["r²SCAN ground state, with core levels and field gradients, in VASP, 2 runs (180 atoms): 702 to 1,386 s each on 16 vCPUs (AMD EPYC, Intel Xeon).", "single points with a core hole in r²SCAN, then LAK, then HSE06, in VASP, 2 runs (180 atoms): 3,011 to 3,700 s each on 16 vCPUs (AMD EPYC).", "LAK ground state, with core levels and field gradients, in VASP (180 atoms): 1,327 s on 16 vCPUs (AMD EPYC).", "HSE06 ground state, with core levels and field gradients, in VASP (180 atoms): 2,979 s on 16 vCPUs (AMD EPYC)."]}